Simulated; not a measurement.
{"step": "SiH3OC(CH3)(CHC(CH3)(O))* → SiH2OC(CH3)(CHC(CH3)(O))* + H*", "face": "CoSi₂(110)", "about": "Part of a network of reactions for the thermal atomic layer deposition of CoSi2 on itself. The slab was cut from the crystal at rev-vdW-DF2's lattice (a = 5.349 Å), and is 7.6 Å thick, with its lowest 60% of atoms held and Co and Si outermost. In rev-vdW-DF2 its surface energy is 16% above that of the lowest face that was tried, (111), at chemical potentials midway between those of the film's equilibria with its two neighbouring solids. In rev-vdW-DF2's tests of this slab with Cl, CO and an adatom, a finer k-mesh than the energies' moved an energy of adsorption by up to 0.03 eV (1.8%), a wider cell (where the site was the same) by 0.02 eV (1.3%), and more held layers by 0.03 eV (1.8%), where the percentages are of those energies' mean size.", "method": "Plane-wave PAW DFT in our DFT code. rev-vdW-DF2 made the structures and vibrations, from starts that learned potentials proposed, and r²SCAN+rVV10, optB88-vdW and RPBE are single points on those structures. optB88-vdW is close kin to rev-vdW-DF2, so their agreement shows little, and RPBE has no dispersion, so it binds large fragments too weakly. A star marks what is adsorbed. Each fragment is alone in its cell on a clean face, where a film that grows is crowded and rough. Energies are electronic, with no zero-point energy unless they say so. The slab is Co30Si60, with its lowest 54 atoms held, in a cell of 1.21 nm² by 25 Å, with a dipole correction. Its k-mesh is 2×2 shifted for structures and 3×3 shifted for energies, which are extrapolated from a Gaussian smearing of 0.2 eV. Each energy had a search for lower electronic states. rev-vdW-DF2's also tested for a magnet, and the other methods have spin only where it found one. Wavenumbers are with the slab held still, so by the reduced mass the stretch of a bond to one of its atoms is too low, by up to about half where that atom is much the lighter. Reactants and products are each at their lowest found, and apart, from runs that aren't among those timed here. For a metal complex that any cycle doses, a whole silane, H2, O2, O3 and N2O, that is only among the forms in which it lands from the gas. Free molecules and solids were relaxed in rev-vdW-DF2 too, in cells and meshes of their own, and each method has one cutoff for them and the slab. Atoms count as bonded within 1.22 times the sum of their covalent radii plus 0.1 Å, and hollows of different stacking aren't told apart.", "search": "The learned potential PET-MAD began 18 scans and 40 guesses with the bonds half made, and refined the lowest, which it also tried at 24 other places. Another learned potential climbed from 32 copies of the lowest tops. DFT tried 3 of the lowest paths, and a lower one may exist. Moves between sites and conformers are taken to be faster than the step. One calculator jumped between all these structures, which is the likely cause of any warning on its trajectory's energy.", "known_errors": ["Against 15 barriers of small molecules on Ru, Rh, Ir and NiAl, derived from measurements (three are those of functionals that match molecular beams, one of them RPBE), the mean absolute error was 0.41 eV (46% of the mean size) in rev-vdW-DF2, 0.50 (55%) in r²SCAN+rVV10, 0.35 (39%) in optB88-vdW and 0.16 (18%) in RPBE. On average rev-vdW-DF2 put the 7 from the gas 0.56 eV (77%) too low, the 5 splittings on the surface 0.29 eV (31%) too low and the 3 recombinations 0.28 eV (22%) too high. In rev-vdW-DF2, 29 differences between them of over 0.2 eV (0.87 on average) were 58% off, and 86% had the right sign. So rev-vdW-DF2 missed our pass mark (0.2 eV and 25%, with differences under 50% off and 85% right in sign). RPBE met it. Trends between faces are barely tested. No measured case had a halogen, a precursor or a large ligand, or was on Mo or a silicide.", "A random 162 steps were searched again on PET-MAD alone, about three times as hard and from another seed. In rev-vdW-DF2 its top was over 0.1 eV lower (about 14% of a typical barrier) in 24, and that much higher in 11. Only 10 of the lower ones were converged saddles that lead to the products, and those were at most 0.5 eV lower.", "As a test of the program alone, VASP made r²SCAN+rVV10 single points on the same structures for 1099 steps of smaller fragments without spin. Its barriers differed from our DFT code's by a mean 0.004 eV (0.6% of their mean size), and by at most 0.03."], "outcome": "The top is a saddle that was converged on DFT's forces, with a negative curvature along its mode. DFT relaxations from its two sides gave the structures before and after it. Those could stop at 0.05 eV/Å, so either may be a shelf and no true minimum.", "top_above_the_reactants_eV": {"rev-vdW-DF2": 0.28, "r²SCAN+rVV10": 0.19, "optB88-vdW": 0.36, "RPBE": 0.39, "range": "0.20 eV, 66% of their mean size (0.17 eV without RPBE)"}, "top_above_the_free_molecule_eV": {"rev-vdW-DF2": -1.56, "r²SCAN+rVV10": -1.85, "optB88-vdW": -1.59, "RPBE": 0.2, "range": "2.05 eV, 158% of their mean size (0.29 eV without RPBE)", "signs": "differ, but only by RPBE's"}, "reaction_energy_eV": {"rev-vdW-DF2": -1.0, "r²SCAN+rVV10": -1.49, "optB88-vdW": -0.71, "RPBE": -0.67, "range": "0.82 eV, 85% of their mean size (0.78 eV without RPBE)", "signs": "agree"}, "rates": {"about": "By transition-state theory, at kT/h over the highest in free energy of the top and the two sides, with no tunnelling, diffusion or count of equivalent paths. Where two fragments meet, a constant is per site, and is to be multiplied by both coverages. The adsorbate's atoms vibrate harmonically on a rigid slab, with imaginary modes and those under 50 cm⁻¹ raised to that, which understates the entropy of what is loosely bound.", "°C": [200, 300, 400], "forward": {"rev-vdW-DF2_zero_point_change_to_the_top_eV": -0.08, "rev-vdW-DF2_prefactor_over_the_top_at_300_°C_per_s": "1.4e+12", "log10_rate_constant_per_s": {"rev-vdW-DF2": [10.0, 10.4, 10.7], "r²SCAN+rVV10": [10.9, 11.2, 11.3], "optB88-vdW": [9.1, 9.7, 10.1], "RPBE": [8.8, 9.4, 9.9], "range": [2.1, 1.8, 1.4], "range_without_RPBE": [1.8, 1.5, 1.2]}}, "backward": {"rev-vdW-DF2_zero_point_change_to_the_top_eV": -0.01, "rev-vdW-DF2_prefactor_over_the_top_at_300_°C_per_s": "6.9e+13", "log10_rate_constant_per_s": {"rev-vdW-DF2": [0.2, 2.7, 4.4], "r²SCAN+rVV10": [-4.1, -0.9, 1.3], "optB88-vdW": [2.5, 4.5, 5.9], "RPBE": [2.5, 4.6, 6.0], "range": [6.6, 5.5, 4.7], "range_without_RPBE": [6.6, 5.4, 4.6]}}, "from_the_gas": {"about": "Of an ideal gas that is trapped at every collision, and then either leaves or takes this step, on 15 sites a nm².", "collisions_per_site_and_s_at_10_Pa": [7100.0, 6400.0, 5900.0], "log10_chance_per_collision": {"rev-vdW-DF2": [0.0, 0.0, 0.0], "r²SCAN+rVV10": [0.0, 0.0, 0.0], "optB88-vdW": [0.0, 0.0, 0.0], "RPBE": [-9.0, -8.6, -8.3], "range": [9.0, 8.6, 8.3], "range_without_RPBE": [0.0, 0.0, 0.0]}}}, "in_rev-vdW-DF2": {"apart": {"SiH3OC(CH3)(CHC(CH3)(O))*": "C to 1 Si; O to 1 Si; C to 1 Co (×2)", "SiH2OC(CH3)(CHC(CH3)(O))*": "C to 1 Co (×2); O to 1 Si (×2); C to 1 Si; Si to 1 Co and 2 Si; H to 1 Co", "H*": "H to 1 Co and 1 Si"}, "along_the_path": {"before": {"eV_against_the_top_on_the_structures_mesh": -0.21, "parting_Si15–H16_Å": 1.5, "bonded": "C to 1 Si; O to 1 Si; C to 1 Co (×2)"}, "top": {"eV_against_the_top_on_the_structures_mesh": 0.0, "parting_Si15–H16_Å": 1.62, "bonded": "C to 1 Si; O to 1 Si; C to 1 Co (×2); Si to 1 Si; H to 1 Si"}, "after": {"eV_against_the_top_on_the_structures_mesh": -0.55, "parting_Si15–H16_Å": 2.12, "bonded": "C to 1 Si; O to 1 Si; C to 1 Co; Si to 1 Si; H to 1 Si"}}, "at_the_top": {"bonds_to_the_slab_Å": {"C5–Si(s)": [1.94], "O6–Si(s)": [1.69], "C7–Co(s)": [2.24], "C9–Co(s)": [2.25], "Si15–Si(s)": [2.86], "H16–Si(s)": [1.8]}, "own_bonds_Å": {"C1–C5": 1.52, "C5–O6": 1.44, "C5–C7": 1.52, "C7–C9": 1.4, "C9–C10": 1.51, "C9–O14": 1.39, "O14–Si15": 1.67, "Si15–H16": 1.62, "Si15–H17": 1.49, "Si15–H18": 1.49}, "bader_charge_e": -1.56, "bader_charges_e": {"C1": 0.03, "C5": -0.1, "O6": -1.3, "C7": -0.12, "C9": 0.41, "C10": 0.04, "O14": -1.36, "Si15": 2.59}, "work_function_eV": {"clean": 5.09, "with_it": 4.57}, "d_band_centre_of_the_bonded_atoms_when_clean_eV": -1.17, "largest_move_of_a_slab_atom_Å": 0.28, "wavenumbers_cm-1": "332i 58 97 112 135 162 192 199 215 244 252 260 301 326 353 369 426 461 485 607 633 672 706 788 802 855 866 873 909 928 998 1010 1030 1067 1117 1148 1251 1346 1357 1411 1415 1423 1431 1444 1475 2146 2179 2924 2926 2995 2997 3028 3039 3042", "structure_Å": "C1 0.00 0.00 2.73; H2 -0.91 -0.60 2.86; H3 0.25 0.46 3.70; H4 0.83 -0.66 2.43; C5 -0.19 1.08 1.68; O6 1.08 1.75 1.51; C7 -1.26 2.12 1.95; H8 -0.85 3.14 2.01; C9 -2.54 1.94 2.48; C10 -3.23 3.07 3.21; H11 -4.33 3.00 3.11; H12 -2.91 4.05 2.83; H13 -2.98 3.00 4.28; O14 -2.91 0.68 2.96; Si15 -4.34 -0.07 2.56; H16 -4.87 -0.93 1.29; H17 -5.48 0.89 2.61; H18 -4.40 -1.17 3.56; Si(s) -0.81 0.56 -0.08; Si(s) 1.82 1.74 -0.01; Co(s) -2.70 2.12 0.24; Si(s) -3.19 -0.15 -0.06; Si(s) -5.95 -1.23 -0.12"}}, "notes": ["SiH3OC(CH3)(CHC(CH3)(O))* is taken as it lands from the gas, with no full bond from its Si to the slab. A form with one may be much lower, and may be the one in which it lands on another face."], "doubts": ["Some of these results are doubtful; see the notes after them."], "notes_on_the_results": {"doubts": ["On PET-MAD the molecule broke as it landed in 56 of 112 tries, so it probably also has a faster way to split than this one."]}, "run_times": ["a search for a fragment's poses with the learned potential PET-MAD (108 atoms): 2,123 s on 16 vCPUs (Intel Xeon).", "a search for a step's saddles with the learned potential PET-MAD (108 atoms): 2,768 s on 16 vCPUs (Intel Xeon).", "rev-vdW-DF2 search for a saddle and its ends in our DFT code, with the learned potential PET-MAD choosing the steps (108 atoms): 888 s on 16 vCPUs (AMD EPYC).", "rev-vdW-DF2 relaxation of a slab in our DFT code (90 atoms): 25 s on 16 vCPUs (AMD EPYC).", "rev-vdW-DF2 single point on a slab in our DFT code, with a search for lower electronic states, 3 runs (90 to 108 atoms): 59 to 470 s each on 16 vCPUs (AMD EPYC, Intel Xeon).", "r²SCAN+rVV10 single point on a slab in our DFT code, with a search for lower electronic states, 2 runs (90 to 108 atoms): 132 to 613 s each on 16 vCPUs (AMD EPYC, Intel Xeon).", "optB88-vdW single point on a slab in our DFT code, with a search for lower electronic states, 2 runs (90 to 108 atoms): 59 to 154 s each on 16 vCPUs (AMD EPYC, Intel Xeon).", "RPBE single point on a slab in our DFT code, with a search for lower electronic states, 2 runs (90 to 108 atoms): 38 to 58 s each on 16 vCPUs (AMD EPYC).", "searches for saddles and their ends with a learned potential, and not DFT (108 atoms): 21 s on one shared H100.", "rev-vdW-DF2 force constants of an adsorbate by finite differences in our DFT code, 3 runs (108 atoms): 513 to 679 s each on 16 vCPUs (AMD EPYC, Intel Xeon)."]}